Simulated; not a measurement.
{"formula": "Rb2CuPu3O12", "space_group": "P-1", "property": "effective masses", "method": {"name": "r²SCAN without spin–orbit coupling or phonons, as the bare bands' conductivity masses, averaged over each edge's carriers at 300 K", "program": "The DFT code and BoltzTraP2 26.3.1"}, "notes": ["A carrier's mass is the harmonic mean over directions.", "The distance to the next band is the least at one k-point, among the states within 0.1 eV of the edge.", "A density-of-states mass is that of one band with both spins which would hold as many carriers.", "The moments are held in their order, which a real crystal may have lost at 300 K. Another order, even of nearly the same energy, can halve or double a heavy mass.", "In reality an actinide's 5f bands are much changed by spin–orbit coupling and by correlation, which are left out, so the figures for any edge that is made of them are only a rough guide.", "Coordinates of k are in the reciprocal axes of the conventional cell.", "The remaining notes are on the crystal's structure and ground state.", "A partly filled 5f shell has several states in r²SCAN, and a calculation can end in one that is up to 0.1 eV per atom above the lowest, with another gap and another ranking of the magnetic orders. An order of the 5f electrons can distort a crystal far more here than it really does: in our tests it strained a cubic one by 3.5%.", "r²SCAN puts the filled 5f levels of plutonium too high and the empty ones too low, so the real gap may be much wider than r²SCAN's, as it was by 1.5 to 2 eV in our tests of three dioxides.", "r²SCAN can choose the wrong magnetic order, or give one to a crystal that really has none."], "caution": "Some of these results are doubtful; see the notes after them.", "values": {"electron_mass_mₑ": 2.9, "electron_masses_by_direction_mₑ": {"at 13° from a": 1.8, "at 23° from [1−1−1]": 3.4, "at 15° from the normal to the ab plane": 6.2}, "electron_density_of_states_mass_mₑ": 1.9, "effective_density_of_conduction_states_at_300_K_per_cm3": 6.5e+19, "conduction_bottom_at": "zone-boundary point k = (0.5, 0.5, 0.5)", "distance_to_the_next_conduction_band_of_its_spin_eV": 0.38, "distance_to_the_conduction_bottom_of_the_other_spin_eV": 0.45, "hole_mass_mₑ": 5.2, "hole_masses_by_direction_mₑ": {"at 11° from the normal to the bc plane": 2.4, "at 18° from the normal to the ab plane": 12, "at 12° from b": 14}, "hole_density_of_states_mass_mₑ": 4.4, "effective_density_of_valence_states_at_300_K_per_cm3": 2.3e+20, "valence_top_at": "zone-boundary point k = (0, 0.5, 0.5)", "distance_to_the_next_valence_band_of_its_spin_eV": 0.56, "distance_to_the_valence_top_of_the_other_spin_eV": 0.54}, "structure": {"cell": {"a": 7.139, "b": 7.211, "c": 7.615, "alpha": 64.85, "beta": 64.57, "gamma": 65.44}, "sites": [["Rb", "2i", 0.399, 0.3758, 0.3302], ["Cu", "1a", 0, 0, 0], ["Pu", "1b", 0, 0, 0.5], ["Pu", "1c", 0, 0.5, 0], ["Pu", "1d", 0.5, 0, 0], ["O", "2i", 0.0577, 0.7001, 0.0559], ["O", "2i", 0.0737, 0.6567, 0.7138], ["O", "2i", 0.0787, 0.0912, 0.6388], ["O", "2i", 0.3025, 0.9204, 0.3353], ["O", "2i", 0.3086, 0.9469, 0.9299], ["O", "2i", 0.339, 0.317, 0.9576]], "relaxed_in": "r²SCAN", "starting_structure": "a calculated one from the Alexandria database"}, "ground_state": {"method": "r²SCAN", "program": "dft", "energy_above_hull_meV_per_atom": 71, "magnetic_order": "ferrimagnetic"}, "notes_on_the_results": {"notes": ["HSE06 puts the valence top at zone-boundary point k = (0.5, 0, 0), so the holes' masses may differ from these.", "The gap of these bands, 0.46 eV, is well under HSE06's, 2.36, so their edges may be other states than the real ones, or have other shapes.", "The real crystal may be a metal, without these band edges.", "The remaining notes are on the crystal's structure and ground state.", "The crystal's relaxation began in space group R-3m with 18 atoms in the primitive cell, and didn't keep that symmetry.", "The ground state's moments on plutonium are the spins alone, without the orbital moments that spin–orbit coupling brings. The real moments on plutonium, and their order, may be quite different, or they may vanish.", "Against the structure on which the magnetic orders were first compared, the lowest one's relaxation strains the crystal by up to 4.9% and shifts atoms by up to 0.29 Å."], "on_the_method": {"known_error": "We have no test on magnets or on bands as narrow as its holes', whose masses depend strongly on the functional, and whose real carriers often hop as small polarons."}}, "run_times": {"this_property": ["r²SCAN single point with band energies, 5 runs (18 atoms, 150 k-points, spin-polarised): from 3.3 min (bands at 106 k-points) to 7.0 min (bands at 320 k-points) on 16 vCPUs (Intel Xeon), summing to 24 min.", "BoltzTraP2, band interpolation and Boltzmann transport (18 atoms, 4 bands, 385 irreducible k-points): 6 s on 4 vCPUs (AMD EPYC).", "Together these used 6.3 vCPU-hours."]}}